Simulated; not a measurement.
{"formula": "MgNb4Se8", "space_group": "C2/m", "property": "band gap", "method": {"name": "HSE06, without phonons or spin–orbit coupling", "program": "dft", "known_error": "In our one test on a magnet of a 4d or 5d metal HSE06's gap was about 2 eV wider than the measured one, and in 44 magnetic insulators of 3d metals it missed by 0.7 eV on average."}, "notes": ["Whether the gap is direct is judged in the zone of the magnetic cell, which is twice as large as the crystal's primitive cell and folds its bands.", "An atomic sphere holds only a third to three quarters of a 4d or 5d ion's spin.", "The remaining notes are on the crystal's structure and ground state.", "r²SCAN can give a metal moments that are too large, or that the real one lacks, and can choose the wrong order."], "caution": "Some of these results are doubtful; see the notes after them.", "structure": {"cell": {"a": 12.346, "b": 7.238, "c": 8.698, "beta": 131.65}, "sites": [["Mg", "2a", 0, 0, 0], ["Nb", "4h", 0, 0.2988, 0.5], ["Nb", "4i", 0.2798, 0, 0.5087], ["Se", "4i", 0.011, 0, 0.7053], ["Se", "4i", 0.4461, 0, 0.2111], ["Se", "8j", 0.2174, 0.2538, 0.2535]], "relaxed_in": "r²SCAN", "starting_structure": "a calculated one from the Alexandria database"}, "values": {"band_gap_eV": 0.28, "gap_type": "direct", "least_direct_gap_eV": 0.28, "sizes_of_the_largest_moments_within_atomic_spheres_μB": {"Nb": 0.44}}, "ground_state": {"method": "r²SCAN", "program": "dft", "energy_above_hull_meV_per_atom": 58, "band_gap_eV": 0.0, "magnetic_order": "antiferromagnetic"}, "notes_on_the_results": {"notes": ["HSE06 can hold up moments and open a false gap in a compound of a 4d or 5d metal that is really a metal, as many ruthenates and molybdates are.", "The remaining notes are on the crystal's structure and ground state.", "The ground state's bands, in r²SCAN, touch or overlap only slightly, and that functional can close a real gap."]}, "run_times": {"this_property": ["HSE06 single point with band energies, 2 runs (26 atoms, 30 k-points, spin-polarised): 4.8 min (bands at 4 k-points) and 5.3 min (bands at 5 k-points) on 32 vCPUs (Intel Xeon).", "PBEsol+U single point (26 atoms, 4 k-points, spin-polarised): 18 s on 4 vCPUs (Intel Xeon).", "HSE06 single point (26 atoms, 30 k-points, spin-polarised): 3.2 min on 32 vCPUs (Intel Xeon).", "Together these used 7.1 vCPU-hours."]}}